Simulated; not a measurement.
{"formula": "SrSnIrO6", "space_group": "P-31c", "property": "Mössbauer parameters", "of": {"nucleus": "119Sn"}, "method": {"name": "r²SCAN", "program": "dft", "known_error": "In our tests its isomer shifts missed 27 measured ones by 0.12 mm/s on average, and its splittings were typically a quarter off, and too large for tin(II)."}, "notes": ["The parameters are for atoms at rest. Velocities are for the γ ray of 23.87 keV. The splitting has the sign of eQVzz, for the excited level's tabulated quadrupole moment Q of −132 mb (Stone, IAEA, INDC(NDS)-0833, 2021).", "The hyperfine field rests on the calculated magnetic order, leaves out its orbital and dipolar parts, and isn't given as a value. At Sb in Pd₂MnSb it was 15% too large (Phys. Rev. C 13, OSTI 7362589).", "The isomer shift is against CaSnO₃ or SnO₂, from the density at the nucleus by a straight line that is fitted to the measured shifts of 27 sites. How well it ranks similar crystals hasn't been tested.", "Spin–orbit coupling is left out, which can move the gradients at and beside Sn and Ir. In our tests it moved some heavy elements' by next to nothing, and Bi's in Bi₂Se₃ by over half.", "The gradients are those of the magnetic state, whose order, uneven filling of the orbitals or slight distortion can give a site a gradient or an asymmetry that the structure's symmetry forbids.", "The remaining notes are on the crystal's structure and ground state.", "The magnetic orders were compared without spin–orbit coupling, which is strong on Ir, and can change which is lowest.", "r²SCAN can choose the wrong magnetic order, or give one to a crystal that really has none."], "caution": "The crystal's structure or ground state is in some doubt; see the notes after the results.", "structure": {"cell": {"a": 5.324, "c": 10.636}, "sites": [["Sr", "2b", 0, 0, 0], ["Sn", "2c", "1/3", "2/3", 0.25], ["Ir", "2d", "2/3", "1/3", 0.25], ["O", "12i", 0.0195, 0.3833, 0.6477]], "relaxed_in": "r²SCAN", "starting_structure": "a calculated one from the Alexandria database"}, "values": {"sites": {"Sn": {"isomer_shift_mm_per_s": 0.35, "quadrupole_splitting_mm_per_s": -0.47, "Vzz_1e21_V_per_m2": 5.65, "asymmetry": 0.05, "Vzz_axis": "along c", "contact_hyperfine_field_T": null}}}, "ground_state": {"method": "r²SCAN", "program": "dft", "energy_above_hull_meV_per_atom": 29, "magnetic_order": "antiferromagnetic", "kind_of_order_is_decided_in_this_method": false}, "notes_on_the_results": {"notes": ["At Sn the calculation gives a contact hyperfine field of size 8.0 T.", "By Löwdin's projections, Sn's valence shell holds 0.85 s and 1.43 p electrons, of which the p orbital along the axis of Vzz holds 0.45 electrons, and the two across it 0.49 each on average. These counts move charge from anions to cations, so they compare only between sites with like neighbours, and to about 0.03 electron. In our tests an imbalance of under 0.2 electron followed the gradient poorly. In a few test crystals an s electron was worth about +3.6 mm/s of shift, and a p electron −0.4.", "The remaining notes are on the crystal's structure and ground state.", "The magnetic order is undecided, since the states that were compared may fill their orbitals differently.", "Without a U, the gap in r²SCAN of a compound with moments on an open d shell can be several times too narrow."]}, "run_times": {"this_property": ["r²SCAN single point with electric field gradients (36 atoms, 72 k-points, spin-polarised): 30 s on 16 vCPUs (AMD EPYC).", "r²SCAN single point (36 atoms, 72 k-points, spin-polarised): 38 s on 16 vCPUs (AMD EPYC).", "Together these used 18 vCPU-minutes."]}}